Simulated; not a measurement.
{"material": "amorphous SiO₂/largely crystalline HfO₂ with an oxide layer of 75% Ta and 25% Al", "family": "dipole layers between amorphous silica and largely crystalline hafnia", "design": {"dopant": "Al", "codopant": "Ta", "share": 75}, "added_cations_1e14_per_cm2": {"Al": 1.81, "Ta": 5.44}, "method": "Learned potentials made this structure. NEP89 quenched the two films, and PET-MAD relaxed them, and then, with every mass set to 25 u, melted the middle of the stack at 5000 K, held it at 3200 K for 4.5 ps, cooled it to 1400 K in 9 ps and then to 100 K, and relaxed it. r²SCAN at 500 eV (PAW, Γ point, dipole correction) then relaxed it for up to 12 steps, towards 0.12 eV/Å. Atoms tagged 0 stayed where the potentials put them, and those tagged 2 moved as one body. The undoped stacks' and crystalline oxides' values were calculated beforehand in the DFT code, with the same PAW files. A threshold shift is the vacuum step of a blank, which is the same stack with a layer of HfO₂, less this stack's.", "check_against_measurements": "This method missed its check: for six elements, differences between mean shifts were 0.32 V off, where 0.25 was allowed and predicting no change gives 0.44. That supports a large change's direction, and not its size. The other quantities are unchecked. Measured with Al alone, in other stacks: +40 mV for each 10¹⁴/cm² (Suarez-Segovia et al., IEEE Electron Device Letters), and +0.12 V for 0.56 nm of its oxide (Zheng et al., IEEE Transactions on Electron Devices, 2022).", "limits": "There is no silicon channel, gate metal or fixed charge, and the layer was put at the interface by hand. The potentials have no explicit long-range electrostatics. PET-MAD's energies favour large dipoles more than r²SCAN's do, so it probably exaggerates differences between layers. The slab's free faces can set its gap. The melt's height is fixed by an assumed volume for each oxide, which the added thickness mostly repeats.", "note": "This is one small glass. Its step scatters from glass to glass by 0.6 to 1.2 V, depending on the layer, so only the mean of many is a prediction. A state's shares are as the DFT code divides it among the atoms, and another division would give other shares.", "zero_of_the_shifts": "The blank only adds HfO₂ to HfO₂, which should shift nothing, yet its vacuum step lies 0.26 ± 0.05 V from that of the stack with no layer, for an unknown cause. So the zero of these shifts is unsure by about that much, and those from the blank were mostly more negative than the measured ones.", "threshold_shift_of_all_cells_V": {"mean": 0.017, "standard_error": 0.079, "cells": 126, "mean_from_the_stack_with_no_layer": 0.278}, "r2SCAN": {"vacuum_step_hafnia_less_silica_eV": -1.066, "slab_gap_eV": 3.584, "highest_filled_state_shares": {"O": 0.95, "Si": 0.0, "Hf": 0.05, "Al": 0.0, "Ta": 0.0}, "lowest_empty_state_shares": {"O": 0.33, "Si": 0.0, "Hf": 0.12, "Al": 0.0, "Ta": 0.55}, "threshold_shift_V": -0.526, "largest_force_left_eV_per_angstrom": 0.285, "dopants": {"Al": {"effective_coordination_number": 3.87, "oxygen_bond_angstrom": 1.763, "share_of_its_oxygens_on_Si": 0.57, "share_of_its_oxygens_on_Hf": 0.43}, "Ta": {"effective_coordination_number": 4.85, "oxygen_bond_angstrom": 1.924, "share_of_its_oxygens_on_Si": 0.08, "share_of_its_oxygens_on_Hf": 0.68}}, "Si_O_Si_bridges": 44, "oxygens_on_one_Si": 8, "O_O_bonds": 0}, "structure_from_the_learned_potentials": {"cell_angstrom": [10.5, 10.5, 29.0], "elements": "O O O Si O Si O Si O O O Si Si O Si O Si O O Si O O O Si Si O O O Si Si O Si O Si O Si O Si O Si O O Si O Si O O O O Si O O O O O O O O O O Si O Si O Si O O O O O Si O O O O O Hf O Hf Hf Hf Hf O O O O Hf O O Hf O O Hf O O Hf O O Hf O O O Hf O O O O Hf O Hf Hf O O O Hf O Hf O Hf O Hf O O Hf O O O O O O O O O O Hf Hf O Hf O Hf O O Hf O O O O O Al Al O O O O Ta O O Ta O O O Ta Ta O Ta O O O O Ta", "tags": "00010110010111000001011011011100011010101001101101001010110000110101000111112111221121212222221222112111212122122211121211122221211211212212211211111111111111111111111111", "positions_angstrom": [[5.747, 2.725, 7.515], [1.735, 3.892, 5.547], [0.318, 4.396, 7.693], [6.47, 2.875, 8.994], [6.294, 5.914, 7.376], [5.156, 3.114, 11.76], [2.087, 3.98, 9.761], [0.259, 4.372, 6.066], [9.318, 0.576, 5.285], [8.014, 7.699, 17.751], [5.131, 6.697, 5.28], [0.277, 8.181, 11.613], [0.839, 4.85, 9.155], [0.017, 8.894, 18.372], [8.843, 1.992, 5.945], [10.344, 5.91, 5.663], [7.461, 5.685, 8.478], [9.013, 8.357, 5.925], [1.593, 8.544, 7.649], [5.804, 7.285, 10.676], [6.5, 4.325, 5.324], [5.5, 8.678, 9.857], [9.475, 7.261, 11.79], [5.953, 2.95, 5.926], [1.525, 7.971, 9.13], [6.465, 7.533, 12.24], [3.918, 0.04, 8.512], [10.127, 4.681, 10.232], [9.948, 3.793, 11.602], [4.202, 8.945, 8.881], [9.634, 3.344, 5.455], [9.035, 6.769, 6.127], [1.346, 0.962, 8.318], [2.301, 3.692, 11.36], [2.57, 5.094, 12.134], [6.416, 5.857, 5.746], [0.361, 8.594, 10.042], [2.049, 9.017, 6.166], [7.218, 1.547, 9.593], [10.226, 0.905, 8.348], [6.92, 6.432, 9.854], [4.352, 7.884, 7.618], [3.193, 3.701, 6.275], [1.371, 6.372, 9.07], [3.101, 6.611, 12.108], [0.735, 9.336, 5.309], [2.934, 8.463, 9.759], [4.356, 6.619, 11.012], [9.304, 1.963, 7.514], [8.429, 1.336, 10.678], [8.743, 6.346, 7.7], [9.842, 10.011, 7.622], [5.483, 3.357, 10.188], [4.4, 3.028, 5.362], [9.778, 0.95, 9.876], [3.531, 5.275, 6.756], [6.08, 2.029, 12.563], [3.562, 2.744, 11.708], [7.236, 1.981, 5.61], [2.794, 10.474, 6.274], [9.833, 9.723, 6.021], [7.792, 6.409, 5.172], [9.115, 10.122, 13.052], [8.738, 2.736, 11.415], [3.943, 6.858, 6.382], [0.897, 3.062, 11.878], [7.516, 4.09, 8.794], [1.72, 0.248, 19.408], [2.828, 7.73, 5.569], [3.059, 2.506, 7.397], [2.815, 0.906, 7.627], [8.234, 0.159, 11.788], [9.199, 5.908, 19.787], [2.057, 2.989, 20.207], [3.214, 0.854, 17.196], [1.861, 7.503, 17.565], [0.382, 5.686, 23.398], [0.612, 0.648, 16.729], [9.233, 1.47, 15.998], [4.932, 0.292, 18.377], [2.133, 8.351, 22.293], [7.381, 5.687, 23.398], [9.339, 0.68, 14.207], [2.677, 1.397, 14.723], [7.382, 6.939, 21.814], [5.761, 7.876, 20.221], [9.131, 8.35, 22.296], [7.291, 4.634, 19.0], [7.379, 4.215, 22.01], [5.628, 3.1, 22.3], [0.38, 9.466, 22.01], [9.13, 4.539, 23.825], [7.382, 0.435, 23.404], [7.379, 1.689, 21.822], [6.909, 10.354, 18.937], [0.381, 0.434, 23.404], [5.636, 9.788, 23.826], [2.131, 4.537, 23.828], [0.29, 7.201, 19.595], [2.079, 7.934, 20.203], [7.384, 9.468, 22.007], [5.891, 4.53, 15.561], [9.81, 4.782, 14.854], [8.502, 6.447, 14.44], [5.626, 1.731, 23.776], [0.066, 8.122, 15.646], [2.129, 6.979, 23.766], [0.495, 1.683, 19.758], [5.631, 6.982, 23.768], [3.88, 5.687, 23.396], [3.951, 7.327, 19.61], [3.878, 4.214, 22.008], [9.129, 9.786, 23.828], [9.132, 1.729, 23.776], [8.633, 8.032, 15.77], [3.606, 5.454, 19.268], [1.887, 9.678, 17.792], [2.128, 1.727, 23.779], [9.291, 4.333, 18.471], [5.628, 4.541, 23.822], [7.534, 1.862, 19.465], [3.802, 9.156, 18.601], [1.719, 7.492, 11.972], [2.129, 3.097, 22.303], [0.381, 6.938, 21.813], [3.881, 6.94, 21.813], [2.133, 9.785, 23.823], [5.552, 1.987, 19.297], [9.133, 6.98, 23.77], [0.524, 2.908, 18.116], [0.739, 5.435, 18.702], [0.381, 1.687, 21.821], [5.602, 6.614, 18.027], [8.305, 2.332, 17.655], [9.129, 3.099, 22.302], [2.269, 4.2, 18.672], [3.878, 1.688, 21.821], [5.634, 8.351, 22.294], [3.562, 6.307, 15.997], [3.883, 0.434, 23.404], [3.886, 9.467, 22.01], [8.606, 10.003, 16.658], [7.293, 6.558, 19.52], [0.381, 4.214, 22.011], [5.498, 4.314, 12.86], [0.033, 9.507, 12.532], [2.824, 3.543, 16.852], [8.075, 2.965, 14.832], [5.298, 8.026, 13.636], [8.194, 7.277, 12.907], [8.89, 8.278, 20.141], [9.557, 4.65, 12.88], [2.758, 9.155, 15.686], [8.27, 8.879, 13.791], [5.345, 6.166, 16.251], [4.86, 9.7, 13.838], [5.456, 10.237, 16.566], [6.29, 3.091, 14.248], [1.042, 5.78, 15.018], [6.119, 7.512, 15.154], [5.252, 1.833, 15.098], [4.166, 0.164, 15.254], [1.861, 7.351, 15.728], [9.265, 0.524, 19.495], [1.807, 2.123, 16.191], [9.151, 5.169, 16.691], [3.79, 7.166, 13.462], [9.189, 2.978, 20.173], [0.207, 2.913, 15.421], [8.631, 9.455, 18.592]]}, "structure_after_r2SCAN": {"cell_angstrom": [10.5, 10.5, 29.0], "elements": "O O O Si O Si O Si O O O Si Si O Si O Si O O Si O O O Si Si O O O Si Si O Si O Si O Si O Si O Si O O Si O Si O O O O Si O O O O O O O O O O Si O Si O Si O O O O O Si O O O O O Hf O Hf Hf Hf Hf O O O O Hf O O Hf O O Hf O O Hf O O Hf O O O Hf O O O O Hf O Hf Hf O O O Hf O Hf O Hf O Hf O O Hf O O O O O O O O O O Hf Hf O Hf O Hf O O Hf O O O O O Al Al O O O O Ta O O Ta O O O Ta Ta O Ta O O O O Ta", "tags": "00010110010111000001011011011100011010101001101101001010110000110101000111112111221121212222221222112111212122122211121211122221211211212212211211111111111111111111111111", "positions_angstrom": [[5.747, 2.725, 7.515], [1.735, 3.892, 5.547], [0.318, 4.396, 7.693], [6.454, 2.887, 8.986], [6.294, 5.914, 7.376], [5.042, 3.131, 11.702], [2.033, 4.039, 9.722], [0.259, 4.372, 6.066], [9.318, 0.576, 5.285], [7.382, 7.876, 17.635], [5.131, 6.697, 5.28], [0.222, 8.272, 11.605], [0.777, 4.898, 9.146], [-0.552, 8.997, 18.19], [8.843, 1.992, 5.945], [10.344, 5.91, 5.663], [7.461, 5.685, 8.478], [9.013, 8.357, 5.925], [1.593, 8.544, 7.649], [5.713, 7.262, 10.589], [6.5, 4.325, 5.324], [5.476, 8.681, 9.814], [9.419, 7.336, 11.67], [5.953, 2.95, 5.926], [1.484, 8.031, 9.149], [6.348, 7.583, 12.115], [3.918, 0.04, 8.512], [10.033, 4.673, 10.166], [9.868, 3.78, 11.528], [4.178, 8.951, 8.863], [9.634, 3.344, 5.455], [9.035, 6.769, 6.127], [1.346, 0.962, 8.318], [2.212, 3.721, 11.315], [2.459, 5.127, 12.087], [6.416, 5.857, 5.746], [0.369, 8.751, 10.053], [2.049, 9.017, 6.166], [7.181, 1.54, 9.543], [10.226, 0.905, 8.348], [6.89, 6.424, 9.837], [4.352, 7.884, 7.618], [3.193, 3.701, 6.275], [1.245, 6.441, 9.113], [3.042, 6.627, 12.006], [0.735, 9.336, 5.309], [2.913, 8.484, 9.754], [4.264, 6.564, 10.847], [9.304, 1.963, 7.514], [8.38, 1.318, 10.631], [8.743, 6.346, 7.7], [9.842, 10.011, 7.622], [5.446, 3.373, 10.152], [4.4, 3.028, 5.362], [9.761, 0.967, 9.866], [3.531, 5.275, 6.756], [5.906, 2.068, 12.57], [3.457, 2.751, 11.614], [7.236, 1.981, 5.61], [2.794, 10.474, 6.274], [9.833, 9.723, 6.021], [7.792, 6.409, 5.172], [8.936, 10.138, 13.028], [8.66, 2.717, 11.38], [3.943, 6.858, 6.382], [0.813, 3.063, 11.806], [7.516, 4.09, 8.794], [1.018, 0.531, 19.255], [2.828, 7.73, 5.569], [3.059, 2.506, 7.397], [2.815, 0.906, 7.627], [8.132, 0.112, 11.682], [8.506, 6.056, 19.689], [1.34, 3.298, 19.979], [2.696, 0.935, 16.931], [1.638, 7.755, 17.394], [-0.325, 5.948, 23.189], [0.179, 0.816, 16.553], [8.818, 1.601, 15.886], [4.383, 0.46, 18.11], [1.426, 8.612, 22.085], [6.674, 5.948, 23.189], [9.009, 0.794, 14.104], [2.373, 1.515, 14.411], [6.676, 7.201, 21.606], [5.049, 8.095, 20.019], [8.424, 8.612, 22.088], [6.619, 5.01, 18.555], [6.673, 4.477, 21.802], [4.922, 3.361, 22.091], [-0.326, 9.727, 21.802], [8.423, 4.8, 23.617], [6.676, 0.696, 23.195], [6.672, 1.95, 21.614], [6.327, 10.514, 18.688], [-0.325, 0.695, 23.196], [4.929, 10.049, 23.617], [1.425, 4.798, 23.619], [-0.419, 7.382, 19.49], [1.385, 8.193, 19.98], [6.677, 9.729, 21.798], [5.44, 4.594, 15.539], [9.461, 4.871, 14.711], [8.163, 6.422, 14.136], [4.92, 1.993, 23.568], [-0.361, 8.203, 15.575], [1.423, 7.241, 23.557], [-0.212, 1.994, 19.55], [4.924, 7.244, 23.559], [3.173, 5.948, 23.187], [3.245, 7.527, 19.373], [3.171, 4.475, 21.799], [8.422, 10.047, 23.62], [8.426, 1.991, 23.568], [8.203, 7.794, 15.684], [2.901, 5.634, 19.073], [1.305, 9.891, 17.759], [1.422, 1.988, 23.57], [8.585, 4.63, 18.234], [4.922, 4.803, 23.613], [6.913, 1.992, 19.249], [3.192, 9.49, 18.589], [1.652, 7.54, 11.958], [1.422, 3.358, 22.094], [-0.326, 7.2, 21.604], [3.175, 7.201, 21.604], [1.427, 10.046, 23.615], [4.956, 2.159, 19.027], [8.427, 7.242, 23.561], [-0.255, 3.202, 17.917], [0.054, 5.75, 18.417], [-0.326, 1.948, 21.612], [4.871, 6.896, 17.851], [7.681, 2.478, 17.444], [8.422, 3.36, 22.093], [1.547, 4.45, 18.402], [3.172, 1.949, 21.612], [4.927, 8.612, 22.085], [3.136, 6.43, 15.71], [3.177, 0.696, 23.195], [3.179, 9.728, 21.801], [8.148, 10.106, 16.467], [6.627, 6.849, 19.353], [-0.326, 4.475, 21.802], [5.285, 4.361, 12.787], [-0.093, 9.543, 12.591], [2.266, 3.626, 16.696], [7.757, 3.172, 14.778], [5.24, 8.12, 13.512], [8.065, 7.369, 12.689], [8.23, 8.482, 19.943], [9.486, 4.691, 12.765], [2.353, 9.243, 15.224], [8.065, 8.884, 13.677], [4.88, 6.287, 16.105], [4.684, 9.77, 13.613], [4.885, 10.131, 16.363], [5.944, 3.185, 14.251], [0.644, 5.877, 14.958], [5.919, 7.554, 15.087], [4.937, 1.851, 15.041], [3.784, 0.161, 14.957], [1.438, 7.537, 15.568], [8.664, 0.703, 19.314], [1.456, 2.176, 15.875], [8.607, 5.738, 16.456], [3.82, 7.18, 13.286], [8.461, 3.237, 19.942], [-0.182, 3.011, 15.235], [8.063, 9.662, 18.326]]}, "run_times": ["melt and quench of 2 cells with the learned potential PET-MAD, 64 runs (170 atoms): 2,696 to 5,265 s each on 4 vCPUs (AMD EPYC, Intel Xeon).", "r²SCAN relaxation, 128 runs (170 atoms): 122 to 1,030 s each on 16 vCPUs (AMD EPYC, Intel Xeon).", "HSE06 single point, 4 runs (170 atoms): 577 to 1,175 s each on 16 vCPUs (Intel Xeon)."]}